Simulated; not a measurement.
{"formula": "La2AgInS5", "space_group": "Cmc2_1", "property": "band gap under pressure", "method": {"name": "r²SCAN, from cells of slightly less and more volume with the shape and atoms relaxed, at 0 K", "program": "dft", "known_error": "In our tests of r²SCAN on nine mostly stiff crystals without moments, the gap's dE/d ln V was on average 1.0 eV from the measured one and its dE/dP 7 meV per GPa, though a soft crystal's error per GPa can be many times that."}, "notes": ["The remaining notes are on the crystal's structure and ground state.", "r²SCAN puts Cu's and Ag's filled d levels too high, so such a compound's gap is typically 0.6 to 1.1 eV too narrow, and can close."], "caution": "Some of these results are doubtful; see the notes after them.", "values": {"gap_slope_with_pressure_meV_per_GPa": 14.9, "gap_slope_with_log_volume_eV": -0.96, "least_direct_gap_slope_with_log_volume_eV": -0.96, "hydrostatic_bulk_modulus_GPa": 64.4}, "structure": {"cell": {"a": 4.091, "b": 17.466, "c": 11.437}, "sites": [["Ag", "4a", 0, 0.2283, 0], ["La", "4a", 0, 0.1166, 0.2901], ["La", "4a", 0, 0.1264, 0.67], ["In", "4a", 0, 0.4131, 0.4665], ["S", "4a", 0, 0.0313, 0.0553], ["S", "4a", 0, 0.3, 0.3269], ["S", "4a", 0, 0.3071, 0.6462], ["S", "4a", 0, 0.3691, 0.9837], ["S", "4a", 0, 0.4872, 0.2716]], "relaxed_in": "r²SCAN", "starting_structure": "a calculated one from the Alexandria database"}, "ground_state": {"method": "r²SCAN", "program": "dft", "energy_above_hull_meV_per_atom": 34, "band_gap_eV": 1.71, "magnetic_order": "none"}, "notes_on_the_results": {"notes": ["With 2% less and more volume (steps of 0.02 in ln V), and the shape and atoms relaxed, the pressure changes by +1.39 and −1.18 GPa, which is a bulk modulus of 64.4 GPa. Each 1% of volume changes a by 0.18%, b by 0.45% and c by 0.37%.", "The r²SCAN gap changes by +20 meV when squeezed and by −18 meV when stretched, so dE/d ln V is −0.96 eV and dE/dP is 14.9 meV per GPa.", "The gap stays direct, so the least direct gap has nearly the same slope.", "A slope of under 1 eV in the volume is within the method's error, so even its sign is unsure."]}, "run_times": {"this_property": ["r²SCAN relaxation in a fixed cell, 8 runs (18 atoms, 120 k-points): from 30 s (5 steps) to 65 s (7 steps) on 16 vCPUs (AMD EPYC), summing to 6.2 min.", "r²SCAN single point with band energies, 3 runs (18 atoms, 24 k-points, bands at 54 k-points): 16 to 23 s each on 16 vCPUs (AMD EPYC), summing to 57 s.", "Together these used 1.9 vCPU-hours."]}}